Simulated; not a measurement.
{"formula": "ZrFe", "space_group": "Pm-3m", "property": "optical response and colour of a metal", "method": {"name": "r²SCAN", "program": "dft", "known_error": "In our tests on 21 metals, its reflectance near 633 nm missed the measured one by 4 percentage points in the median, but by 19 to 28 in copper, TiN and AuAl₂, and in an earlier test by 38 in VN."}, "notes": ["The spectrum is that of independent particles, without local fields or spin–orbit coupling. The free electrons' damping isn't calculated, but taken as 0.1 eV. The transitions between bands are smeared by 0.1 eV, and their lifetimes, which would smooth peaks and dips, are left out.", "A reflectance is a flat surface's at normal incidence, and the colour is that of its mirror reflection in daylight. They and ε are means over polarisations. The film is free-standing and has that mean ε, and the sunlight is AM1.5G. The sphere is far smaller than the wavelength, and a value for a range is a mean over photon energy. The dip is the lowest clear local minimum from 390 to 750 nm, and its place is only rough.", "These are the figures of the magnetic order that is given, and can change much with that order. The plasma energy and colour can be far off if the moments are false. Its magnetic order, with its orbitals, has less symmetry than the structure, and so adds to any difference between polarisations. Domains, or warmth, would average that part out.", "The lowest plasmon is taken as the first energy at which ε₁ rises through zero with an ε₂ under 2, or under 5 if that zero is sharp. The strongest peak of energy loss can lie far higher. Over 8 eV ε₁ often grazes zero, so the plasmon can be many eV wide, and another zero could have counted. Its energy hasn't been tested against measurement.", "The remaining notes are on the crystal's structure and ground state.", "r²SCAN puts the magnetic metals Cr, Fe and Co too low in energy beside many of their compounds, so one that has been made can seem unstable, most of all where that element is among its competing phases.", "r²SCAN can give a metal moments that are too large, or that the real one lacks, and can choose the wrong order."], "caution": "The crystal's structure or ground state is in some doubt; see the notes after the results.", "structure": {"cell": {"a": 3.185}, "sites": [["Zr", "1a", 0, 0, 0], ["Fe", "1b", 0.5, 0.5, 0.5]], "relaxed_in": "r²SCAN", "starting_structure": "a calculated one from the Open Quantum Materials Database"}, "values": {"unscreened_plasma_energy_of_free_electrons_eV": 3.83, "polarisation_of_plasmon_and_onset": "in the direction in which the crystal conducts best", "lowest_plasmon_eV": 11.49, "interband_onset_eV": null, "reflectance_percent": {"450 nm": 52, "550 nm": 56, "633 nm": 55, "650 nm": 56}, "permittivity_at_633_nm": {"ε1": 2.7, "ε2": 25}, "dip_in_reflectance": {"wavelength_nm": 470, "reflectance_percent": 51}, "interband_ε2": {"0.5 eV": 33, "0.75 eV": 49, "1 eV": 47, "1.25 eV": 39, "1.5 eV": 31, "2 eV": 24, "3 eV": 20, "5 eV": 14}, "colour_CIELAB": {"L*": 79, "a*": 0, "b*": 3, "C*": 3}, "sunlight_absorbed_by_an_opaque_piece_percent": 41, "daylight_through_a_10_nm_film_percent": 19, "width_of_hyperbolic_range_eV": null, "absorption_of_a_small_sphere_in_water_um2_per_um3": {"400 to 700 nm": 11, "700 to 1350 nm": 4.0}, "mean_interband_ε2_from_800_to_2500_nm": 41}, "ground_state": {"method": "r²SCAN", "program": "dft", "energy_above_hull_meV_per_atom": 119, "magnetic_order": "antiferromagnetic"}, "notes_on_the_results": {"notes": ["The free electrons' plasma energy is 3.83 eV (4.0 nearly perpendicular to the bc plane, 4.0 at 4° from b and 3.4 along c). The plasmon is given for light polarised in the direction in which the crystal conducts best. That polarisation's ε₁ first rises through zero at 0.52 eV, but with an ε₂ of 47 that is too damped to count as a plasmon. The lowest zero that is sharp, or has little loss, is the plasmon at 11.49 eV.", "Up to 8 eV, the mean ε₂ of the transitions between bands has local peaks of 50 at 0.8 eV and 4.4 at 7.4 eV. For light polarised in the direction in which the crystal conducts best, the ε₂ of the transitions between bands is already over 1 at 0.3 eV, the lowest energy that is looked at, so no onset is given. A clear window, in which it stays under 1 just above the plasmon, is looked for only where the plasmon lies under 5 eV.", "At 633 nm, depending on the polarisation, the reflectance runs from 52 to 57%, a contrast of 5 points.", "The absorption of a small sphere of it in water has no strong, clear peak between 0.5 and 5 eV, but rises to 39 μm² per μm³ by 5 eV. The sphere's plasmon needs ε₁ near −3.5 and a small ε₂.", "From 2.81 eV to 3.33 eV, ε₁ is negative for one polarisation and positive for another, and that is the widest of several such stretches. But to count as hyperbolic it has to be larger in size than ε₂ in both, and no such range is 0.05 eV wide. Within that stretch it comes nearest at 3.16 eV, where ε is −2.9 + 25i along c and 2.3 + 20i along a.", "The order of its spins splits polarisations that the structure makes alike, so its contrast between polarisations and any hyperbolic range may owe something to that order, and aren't given as values.", "The remaining notes are on the crystal's structure and ground state.", "In its magnetic order, a distortion strains the crystal by up to 1.0%, which is averaged out in the structure that is given."]}, "run_times": {"this_property": ["r²SCAN single point with independent-particle optics (4 atoms, 3,456 k-points, 71 bands, k·p interpolation between the k-points, spin-polarised): 2.3 min on 4 vCPUs (AMD EPYC)."]}}